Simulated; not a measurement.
{"formula": "BaSe2", "space_group": "C2/c", "property": "point defect", "of": {"defect": "Cl on Se's site"}, "method": {"name": "HSE06 supercell at one k-point, with the atoms held where r²SCAN+rVV10 left them after a search in PBEsol, and corrected for its size", "program": "VASP 6.6.1, with our DFT code for the band gap and the permittivities, and pydefect 0.10.1 for the correction", "known_error": "Twenty donors' levels were 0.13 eV from measured ones on average, but the eight deeper than 0.1 eV were 0.3 off and the worst 1.2."}, "notes": ["Charges from +1 to −1 were calculated, in a supercell of 48 atoms whose images lie 9.9 Å apart. There, at one mean-value k-point, away from Γ, VASP relaxed eleven defect structures with PBEsol, and then, with r²SCAN+rVV10, the best at each charge that the defect held. A relaxation stops, often at its first step in the second functional, once it is predicted to gain under 4 meV more in the first or 8 meV in the second, and that gain is counted. One that runs out of steps may have up to 50 meV left. The size correction (after Kumagai and Oba) uses a static permittivity of 8.4 to 13.5 by axis.", "Only the nearest neighbours are listed, so longer bonds may be left out."], "caution": "Some of these results are doubtful; see the notes after them.", "structure": {"cell": {"a": 9.775, "b": 4.915, "c": 9.314, "beta": 117.87}, "sites": [["Ba", "4e", 0, 0.1279, 0.25], ["Se", "8f", 0.1567, 0.3711, 0.0271]], "relaxed_in": "r²SCAN+rVV10", "starting_structure": "a measured one from the Crystallography Open Database"}, "values": {"host_band_gap_eV": 1.64, "stable_charges": [1, -1], "transition_levels": [{"charges": "+1/-1", "above_valence_band_eV": 0.75, "below_conduction_band_eV": 0.89}]}, "ground_state": {"method": "r²SCAN+rVV10", "program": "our DFT code", "energy_above_hull_meV_per_atom": 11, "magnetic_order": "none"}, "notes_on_the_results": {"notes": ["VASP then ran HSE06 on four of the defect's structures and on the perfect cell, with the atoms held. Those are the states that were stable in r²SCAN or might become so, and the hybrid hasn't tested any other charge. The valence-band top is the perfect cell's highest level, moved by r²SCAN's step from its k-point to the true top, and the gap of 1.6 eV is HSE06's by our DFT code.", "As the Fermi level rises through the gap, the defect's charge goes from +1 to −1. (+1/−1) lies 0.75 eV above the valence-band top and 0.89 eV below the conduction-band bottom. It takes more than one electron at once (negative U), and there the charge 0 lies 0.31 eV higher.", "Counting from the valence-band top, the study from r²SCAN+rVV10's energies, in the same gap, has (+1/−1) at 0.62 eV.", "At a charge of +1, it has 4 Ba at 3.14 to 3.32 Å and 2 Se at 3.34 to 3.51 Å, where Se had 2 Se at 2.42 to 3.13 Å and 3 Ba at 3.26 to 3.37 Å, and lies 0.3 Å off the site, and one Se atom has moved 1.3 Å away from the defect's site. At a charge of −1, it has 2 Se at 3.06 to 3.10 Å and 4 Ba at 3.19 to 3.34 Å, where Se had 2 Se at 2.42 to 3.13 Å and 4 Ba at 3.26 to 3.37 Å.", "Not every starting structure settled in the search for a distortion that traps a hole at a charge of −1, so a lower state at a charge of 0 may have been missed.", "The remaining notes are on the crystal's structure and ground state.", "At its size, the gap in r²SCAN+rVV10 is typically 20 to 40% too narrow, by our tests, and can be under half the real one."]}, "run_times": {"this_property": ["Our DFT code, r²SCAN single point, 2 runs (6 atoms): 7 s (60 k-points) and 14 s (240 k-points) on 4 vCPUs (AMD EPYC).", "Our DFT code, r²SCAN single point with band energies, 5 runs (6 atoms): from 6 s (60 k-points, bands at 15 k-points) to 15 s (60 k-points, bands at 103 k-points) on 4 vCPUs (AMD EPYC), summing to 53 s.", "Our DFT code, HSE06 single point with band energies (6 atoms, 81 k-points, bands at 7 k-points): 2.0 min on 16 vCPUs (AMD EPYC).", "Our DFT code, r²SCAN DFPT Γ-point phonons, permittivity and Born charges with their ground state (6 atoms, 120 k-points, 800-point k-mesh for the density and further k-points of its own for the field's response): 2.3 min on 16 vCPUs (AMD EPYC).", "pydefect, finite-size charge corrections, 24 runs: 2 to 4 s each on 4 vCPUs, summing to 65 s.", "Its runs, timed or not, include those on the perfect crystal, and the semilocal search for the defect's structures."]}}